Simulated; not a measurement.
{"formula": "Sc2Rh5Sn", "space_group": "Pbam", "property": "orbital make-up of the electronic states", "method": {"name": "r²SCAN, with Löwdin's projections of the states", "program": "our DFT code", "known_error": "In our tests on 61 crystals, our DFT code and VASP agreed within 0.05 eV on a centre and 1 point on a share nine times in ten, but another choice of orbitals often changes a share by 10 to 60% of itself, and typically moves a centre by 0.1 eV, or by 0.3 for an early metal's d and 0.7 for a metal's p."}, "notes": ["Our DFT code projects the states on free atoms' orbitals, made orthogonal by Löwdin's method, and our own script averages over energy, so counts and shares are approximate.", "A shell's centre is the mean energy of the middle 80% of its filled states, over all its element's atoms, and its marks are the means around their 10% and 90% points. Its count includes its share of the bonds, so a formally empty shell has one too.", "Energies are from the Fermi level, and states are counted down to −12 eV, or −17 for Sc 3d, Sn 5s and Sn 5p. A shell may have gaps between its marks, so its centre is a mean and needn't be a level. Weight in a distant band can pull a mark far out, and the centre too.", "Densities of states are of both spins, and are converged to about 5%, except beside narrow peaks and in dips. Those at the Fermi level are averaged over about 0.1 eV, so beside a steep edge they take in its tail.", "The rest of the states lies in shells that aren't named, such as most elements' outer s, or in no orbital, as between the atoms. Most metals' empty p shells aren't projected on, so their neighbours' counts and shares take in part of that weight.", "The d shell of Sc is wide enough to take in part of the neighbours' states, so its weight in the filled states and at the Fermi level can be too high.", "These states are calculated without spin–orbit coupling, which would split Sn 5p."], "values": {"filled_shells": {"Sc 3d": {"electrons_per_atom": 1.8, "centre_eV": -2.4, "lower_mark_eV": -4.4, "upper_mark_eV": -0.5}, "Rh 4d": {"electrons_per_atom": 8.4, "centre_eV": -2.34, "lower_mark_eV": -4.1, "upper_mark_eV": -0.7}, "Sn 5s": {"electrons_per_atom": 1.3, "centre_eV": -8.39, "lower_mark_eV": -9.2, "upper_mark_eV": -3.8}, "Sn 5p": {"electrons_per_atom": 2.8, "centre_eV": -3.63, "lower_mark_eV": -5.3, "upper_mark_eV": -0.8}}, "states_at_the_fermi_level_per_eV_per_atom": 0.7, "mean_states_per_eV_per_atom_in_ranges_from_the_fermi_level": {"−1.5 to 0 eV": 1.25, "−0.3 to 0 eV": 0.75, "0 to 0.3 eV": 0.62, "0 to 1.5 eV": 0.28}, "shares_at_the_fermi_level_percent": {"Rh 4d": 73, "Sc 3d": 9, "Sn 5p": 6, "the rest": 11}, "states_at_the_fermi_level_per_eV_per_atom_of_its_element": {"Sc 3d": 0.25, "Rh 4d": 0.82, "Sn 5s": 0.023, "Sn 5p": 0.35}}, "structure": {"cell": {"a": 5.506, "b": 10.938, "c": 4.139}, "sites": [["Sc", "4g", 0.1858, 0.1401, 0], ["Rh", "2b", 0, 0, 0.5], ["Rh", "4g", 0.2018, 0.3845, 0], ["Rh", "4h", 0.059, 0.7522, 0.5], ["Sn", "2d", 0, 0.5, 0.5]], "relaxed_in": "r²SCAN", "starting_structure": "a calculated one from the Alexandria database"}, "ground_state": {"method": "r²SCAN", "program": "our DFT code", "energy_above_hull_meV_per_atom": 0, "magnetic_order": "none"}, "notes_on_the_results": {"notes": ["Within 1.5 eV of the Fermi level the density of states, per eV and atom and averaged over about 0.1 eV, is highest (1.83) at −1.45 eV. Within 1.5 eV of the Fermi level it is lowest (0.072) at +1.20 eV."]}, "run_times": {"this_property": ["Our DFT code, r²SCAN single point with density of states (16 atoms, 252 k-points, 1,152-point k-mesh for the density of states): 60 s on 16 vCPUs (AMD EPYC)."]}}